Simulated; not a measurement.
{"formula": "LiMn(CO3)(SO4)", "space_group": "P2_1", "property": "band gap", "method": {"name": "HSE06, without phonons or spin–orbit coupling", "program": "dft", "known_error": "In our tests on 44 magnetic insulators of 3d metals, HSE06 missed the measured gap, mostly an edge of absorption, by 0.7 eV on average, and was usually too wide."}, "notes": ["Whether the gap is direct is judged in the zone of the magnetic cell, which is twice as large as the crystal's primitive cell and folds its bands.", "Excitations within a partly filled d shell can absorb light far below this gap.", "The remaining notes are on the crystal's structure and ground state.", "r²SCAN+U can choose the wrong magnetic order, or give one to a crystal that really has none."], "values": {"band_gap_eV": 3.43, "gap_type": "direct", "least_direct_gap_eV": 3.43, "sizes_of_the_largest_moments_within_atomic_spheres_μB": {"Mn": 3.47}}, "structure": {"cell": {"a": 4.99, "b": 6.721, "c": 8.513, "beta": 94.2}, "sites": [["Li", "2a", 0.2038, 0, 0.3166], ["Mn", "2a", 0.2306, 0.2737, 0.8436], ["C", "2a", 0.295, 0.2675, 0.5715], ["S", "2a", 0.2531, 0.777, 0.9145], ["O", "2a", 0.0592, 0.2802, 0.6317], ["O", "2a", 0.1243, 0.7878, 0.0667], ["O", "2a", 0.1586, 0.6014, 0.8247], ["O", "2a", 0.2022, 0.9559, 0.8216], ["O", "2a", 0.3295, 0.2253, 0.4352], ["O", "2a", 0.4507, 0.2551, 0.0428], ["O", "2a", 0.488, 0.2965, 0.6838]], "relaxed_in": "r²SCAN+U (U = 1.7 eV on Mn)", "starting_structure": "a calculated one from the Materials Project"}, "ground_state": {"method": "r²SCAN+U", "program": "dft", "energy_above_hull_meV_per_atom": 63, "band_gap_eV": 1.93, "magnetic_order": "antiferromagnetic"}, "run_times": {"this_property": ["HSE06 single point with band energies (44 atoms, 12 k-points, bands at 4 k-points, spin-polarised): 1.8 min on 32 vCPUs (Intel Xeon)."]}}